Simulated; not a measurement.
{"formula": "ReC2O2I2", "space_group": "R-3", "property": "relaxed structure and formation energy", "method": {"name": "r²SCAN+rVV10", "program": "our DFT code", "known_error": "On crystals of molecules or chains in our tests, it missed measured formation enthalpies by 0.07 eV per atom and volumes by 3% on average. Its competing phases and elements may have used any of our builds. Put on one zero, their energies agreed within 0.13 meV per atom in nine of ten, but about one magnetic run in fifty ended in another state."}, "notes": ["A learned potential took the relaxation's first steps, and DFT finished it. No distortion of lower symmetry was looked for, except any that an order of spins or orbitals brings, so the crystal may be unstable against one.", "The values with spin–orbit coupling rest on a further run, with no atom moved and the spins started along c. All the others leave it out. In our tests on six compounds, our DFT code and VASP differed by 0.01 eV per atom on average in the coupling's effect on the formation energy.", "The hull is built from a list of measured and predicted phases of these elements, in the same method. Most of those were relaxed by a learned potential and then loosely by DFT, which in a few left the potential's cell as it was.", "In our tests the cohesive energies of 22 transition metals missed by 0.4 eV per atom on average, and a compound carries its elements' errors in proportion.", "The cohesive energy is relative to free atoms, and not to free molecules.", "A label such as Re1 counts that element's sites, in the structure's order.", "Our list of phases has no other structure of this formula, so none was compared.", "Its gap is called direct or indirect in the zone of the magnetic cell, which is twice as large as the crystal's primitive cell and folds its bands.", "Without a U, the gap in r²SCAN+rVV10 of a compound with moments on an open d shell can be several times too narrow.", "With spin–orbit coupling a gap in r²SCAN+rVV10 is usually too narrow, so it needn't be nearer the real one than the gap without.", "The magnetic orders were compared without spin–orbit coupling, which is strong on Re, and can change which is lowest.", "r²SCAN+rVV10 can choose the wrong magnetic order, or give one to a crystal that really has none."], "caution": "Some of these results are doubtful; see the notes after them.", "values": {"formation_energy_eV_per_atom": -0.539, "energy_above_hull_meV_per_atom": 185, "cohesive_energy_eV_per_atom": 5.11, "band_gap_eV": 1.02, "gap_is_direct": false, "least_direct_gap_eV": 1.11, "density_g_per_cm3": 4.96, "volume_Å3_per_atom": 23.74, "magnetic_order": "antiferromagnetic", "kind_of_order_is_decided_in_this_method": true, "net_moment_μB_per_formula_unit": 0.0, "formation_energy_with_spin_orbit_eV_per_atom": -0.52, "band_gap_with_spin_orbit_eV": 0.85, "dimensions_of_bonding": 0, "is_polar": false, "nearest_neighbours_Å": {"C–O": 1.15, "Re–C": 1.9, "Re–I": 2.73}, "neighbours": {"Re1": "6 I at 2.73 Å [ReI₆ octahedron]", "Re2": "3 C at 1.90 Å and 3 I at 2.84 Å [ReC₃I₃ octahedron, angles 84 to 93°]", "C": "1 O at 1.15 Å and 1 Re at 1.90 Å (O–C–Re 177°)", "O": "1 C at 1.15 Å", "I": "2 Re at 2.73 and 2.84 Å (76° apart)"}, "shortest_distances_of_other_pairs_Å": {"Re–O": 3.05, "Re–Re": 3.43}, "lowest_mixture_of_other_formulas": [{"formula": "ReO2", "space_group": "Pbcn", "share_of_atoms": 0.429, "formation_energy_eV_per_atom": -1.69, "structure_is_from": "the Materials Project"}, {"formula": "C", "share_of_atoms": 0.286}, {"formula": "I2", "share_of_atoms": 0.286}], "energy_above_that_mixture_meV_per_atom": 185}, "measured": ["Measured at an unlisted temperature: a = 6.915 Å and c = 36.939 Å (Journal of the Chemical Society. Chemical Communications, page 893, 1981; COD 7117488). The relaxed volume is 2.2% smaller. In the measured cell, the relaxed fractional coordinates put every atom within 0.12 Å of its measured place.", "Measured: volume 24.28 Å³/atom (diffraction)."], "structure": {"cell": {"a": 6.9, "c": 36.274}, "sites": [["Re", "3a", 0, 0, 0], ["Re", "6c", 0, 0, 0.0946], ["C", "18f", 0.0132, 0.2379, 0.8769], ["O", "18f", 0.0248, 0.3882, 0.8612], ["I", "18f", 0.0035, 0.3195, 0.0448]], "relaxed_in": "r²SCAN+rVV10", "before_relaxation": {"source": "a measured one from the Crystallography Open Database", "space_group": "R-3", "cell": {"a": 6.915, "c": 36.939}, "sites": [["Re", "3a", 0, 0, 0], ["Re", "6c", 0, 0, 0.0915], ["C", "18f", 0.006, 0.233, 0.878], ["O", "18f", 0.014, 0.384, 0.862], ["I", "18f", 0.0026, 0.3161, 0.0439]]}}, "notes_on_the_results": {"notes": ["Through its 6 I, Re1 shares faces with 2 Re. Through its 3 I, Re2 shares a face with 1 Re. That count leaves out C and O.", "The strongest bonds, judged by their lengths, form separate Re₃C₆O₆I₆ groups, and the shortest contact between those is O–O at 3.06 Å.", "The formation energy is relative to hcp Re, graphite, O₂ molecules and solid I₂.", "A non-collinear magnetic order, of which none was calculated, is likely to be lower.", "Its band edges weren't searched for again with spin–orbit coupling, so its gap with that may be too wide."]}, "run_times": {"relaxation_and_ground_state": ["Our DFT code, r²SCAN+rVV10 single point, 10 runs: from 5 s (21 atoms, 50 k-points, spin-polarised, light settings) to 98 s (42 atoms, 64 k-points, spin-polarised, light settings) on 16 vCPUs, summing to 4.5 min.", "Our DFT code, r²SCAN+rVV10 relaxation, 4 runs (spin-polarised): from 11 s (21 atoms, 100 k-points, 2 steps) to 2.5 min (42 atoms, 50 k-points, 4 steps) on 16 vCPUs, summing to 3.2 min.", "Our DFT code, r²SCAN+rVV10 single point with band energies, 3 runs (42 atoms, spin-polarised): from 92 s (50 k-points, bands at 77 k-points) to 2.5 min (50 k-points, bands at 46 k-points) on 16 vCPUs, summing to 6.1 min.", "Our DFT code, r²SCAN+rVV10+SOC single point with band energies (42 atoms, 8 k-points, bands at 12 k-points): 2.2 min on 16 vCPUs (Intel Xeon).", "Together these used 4.3 vCPU-hours."]}}